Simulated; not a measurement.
{"formula": "SiP2O7", "space_group": "P6_3/m", "property": "band gap under pressure", "method": {"name": "r²SCAN, from cells of slightly less and more volume with the shape and atoms relaxed, at 0 K", "program": "dft", "known_error": "In our tests of r²SCAN on nine mostly stiff crystals without moments, the gap's dE/d ln V was on average 1.0 eV from the measured one and its dE/dP 7 meV per GPa, though a soft crystal's error per GPa can be many times that."}, "notes": ["The remaining notes are on the crystal's structure and ground state.", "A real form can lie above another if it is made at high pressure or temperature. DFT can also misrank two forms, as r²SCAN puts rutile above anatase, and hcp Co above bcc.", "The gap in r²SCAN is typically 20 to 30% too narrow, by our tests."], "structure": {"cell": {"a": 4.718, "c": 12.032}, "sites": [["Si", "2b", 0, 0, 0], ["P", "4f", "1/3", "2/3", 0.12], ["O", "2c", "1/3", "2/3", 0.25], ["O", "12i", 0.0637, 0.3298, 0.086]], "relaxed_in": "r²SCAN", "starting_structure": "a measured one from the Crystallography Open Database"}, "values": {"gap_slope_with_pressure_meV_per_GPa": 78.3, "gap_slope_with_log_volume_eV": -6.7, "least_direct_gap_slope_with_log_volume_eV": -6.7, "hydrostatic_bulk_modulus_GPa": 85.5}, "ground_state": {"method": "r²SCAN", "program": "dft", "energy_above_hull_meV_per_atom": 6, "band_gap_eV": 6.99, "magnetic_order": "none"}, "notes_on_the_results": {"notes": ["With 2% less and more volume (steps of 0.02 in ln V), and the shape and atoms relaxed, the pressure changes by +1.76 and −1.66 GPa, which is a bulk modulus of 85.5 GPa. Each 1% of volume changes a by 0.45% and c by 0.10%.", "The r²SCAN gap changes by +130 meV when squeezed and by −138 meV when stretched, so dE/d ln V is −6.70 eV and dE/dP is 78.3 meV per GPa.", "The gap stays direct, so the least direct gap has nearly the same slope.", "The remaining notes are on the crystal's structure and ground state.", "The crystal's relaxation began in space group P6_3 with 20 atoms in the primitive cell, and ended within 0.03 Å of the higher symmetry of space group P6_3/m.", "The crystal lies 6 meV per atom above another structure of this formula, a measured one (COD 8103663) in space group P2_1/c."]}, "run_times": {"this_property": ["r²SCAN relaxation in a fixed cell, 5 runs (20 atoms, 192 k-points): from 6 s (1 step) to 16 s (5 steps) on 16 vCPUs (AMD EPYC), summing to 46 s.", "r²SCAN single point with band energies, 3 runs (20 atoms, 50 k-points, bands at 30 k-points): 6 to 10 s each on 4 vCPUs (AMD EPYC), summing to 23 s.", "Together these used 14 vCPU-minutes."]}}